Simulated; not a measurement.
{"formula": "Sr2GeAsN", "space_group": "P2_1/m", "property": "electric field gradients and quadrupole couplings", "method": {"name": "r²SCAN", "program": "dft", "known_error": "In our tests on 74 crystals, 83 quadrupole couplings of various elements lay typically 10% from the measured ones, and within 25% four times in five, though small ones can be far off."}, "notes": ["The gradients are for atoms at rest. Vzz is the tensor's principal value of largest size. A coupling is the size of eQVzz/h, for the isotope's tabulated quadrupole moment Q (Stone, IAEA, INDC(NDS)-0833, 2021). A site's number counts its element's sites in the structure's order."], "caution": "The crystal's structure or ground state is in some doubt; see the notes after the results.", "values": {"sites": {"Sr1": {"Vzz_1e21_V_per_m2": -9.91, "asymmetry": 0.29, "isotope": "87Sr", "quadrupole_coupling_size_MHz": 73.1, "highest_NQR_line_MHz": 12.1}, "Sr2": {"Vzz_1e21_V_per_m2": 6.61, "asymmetry": 0.43, "isotope": "87Sr", "quadrupole_coupling_size_MHz": 48.7, "highest_NQR_line_MHz": 8.0}, "Ge": {"Vzz_1e21_V_per_m2": -16.9, "asymmetry": 0.34, "isotope": "73Ge", "quadrupole_coupling_size_MHz": 79.9, "highest_NQR_line_MHz": 13.2}, "As": {"Vzz_1e21_V_per_m2": -13.7, "asymmetry": 0.61, "Vzz_axis": "at 85° to its shortest bond (to Ge)", "isotope": "75As", "quadrupole_coupling_size_MHz": 103, "highest_NQR_line_MHz": 54.6}, "N": {"Vzz_1e21_V_per_m2": 2.84, "asymmetry": 0.26, "isotope": "14N", "quadrupole_coupling_size_MHz": 1.41, "highest_NQR_line_MHz": 1.14}}}, "structure": {"cell": {"a": 6.711, "b": 3.979, "c": 9.311, "beta": 108.37}, "sites": [["Sr", "2e", 0.2015, 0.25, 0.4498], ["Sr", "2e", 0.2108, 0.25, 0.8748], ["Ge", "2e", 0.5451, 0.25, 0.3109], ["As", "2e", 0.6827, 0.25, 0.8343], ["N", "2e", 0.8231, 0.25, 0.3152]], "relaxed_in": "r²SCAN", "starting_structure": "a calculated one from the Alexandria database"}, "ground_state": {"method": "r²SCAN", "program": "dft", "energy_above_hull_meV_per_atom": 103, "magnetic_order": "none"}, "notes_on_the_results": {"notes": ["By Löwdin's projections, As's p orbital along the axis of Vzz holds 1.45 electrons, and the two across it 1.18 each on average. These counts move charge from anions to cations, so they compare only between sites with like neighbours, and to about 0.03 electron. In our tests such counts followed large changes of a gradient, but not always those of about 10%.", "The remaining notes are on the crystal's structure and ground state.", "In r²SCAN, a gap as narrow as this crystal's is often half the real one, or less."]}, "run_times": {"this_property": ["r²SCAN single point with electric field gradients (10 atoms, 160 k-points): 31 s on 4 vCPUs (AMD EPYC).", "r²SCAN single point (10 atoms, 160 k-points): 25 s on 4 vCPUs (AMD EPYC).", "Together these used 3.7 vCPU-minutes."]}}